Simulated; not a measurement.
{"material": "amorphous Pr₀.₉Sc₀.₁O₁.₅ on monolayer MoS₂", "family": "amorphous insulators on monolayer channels", "design": {"channel": "MoS2", "host": "Pr", "guest": "Sc", "share": 0.1, "nitrogen": 0}, "what": "one periodic stack of amorphous Pr₀.₉Sc₀.₁O₁.₅ and monolayer MoS₂, with two interfaces", "formula": "Mo12Pr36Sc4H8O64S24", "method": "A stack is periodic, with one perfect trigonal prismatic sheet of 12 formula units between the two faces of a film of the insulator. The film was melted and quenched alone by the learned potential PET-MAD, with every mass set to 25 u, and four hydrogens on each face, which extra anions balance (two H₂O in an oxide). Restraints kept it within 21 Å, the anions apart, and each hydrogen on an anion near its face. That potential, with D3's dispersion, laid the sheet on the film and set the stack's height. Then r²SCAN+rVV10 relaxed its atoms for up to about eight steps at Γ, and r²SCAN at one other k-point lined up the sheet and the film's middle by the potentials at their atoms. The insulator's edges are medians over 6 cells of the glass alone, which PET-MAD quenched and r²SCAN relaxed. They are from PBE0 with 1/ε∞ of exact exchange, in one snapshot of PET-MAD's zero-point and 300 K vibrations. The sheet is cut from the 2H crystal, as r²SCAN+rVV10 relaxes that. Its edges are the free sheet's in HSE06, each moved as spin–orbit coupling moves r²SCAN's. The code is our DFT code, but for the crystal, the spin–orbit shifts and the glass's ε∞, which are VASP's.", "check_against_measurements": {"summary": "This method failed its check, against 20 barriers for holes by photoemission on MoS₂ and WS₂ of one or more layers. A change of insulator was 1.31 eV off (root mean square), where 0.5 was allowed and predicting no change gives 1.28. The values were 1.0 eV off, and the worst, one each of TiO₂ and ZnO, 2.5 eV. Three changes of channel on silica were 0.95 eV off, against 0.57. Six conduction edges by internal photoemission were from 0.4 eV too low to 1.4 eV too high. These figures are from before hydrogen was tethered to the anions in the melt. The channel's gap, which the barrier for electrons subtracts, is unchecked, as are the density, the permittivity and the bonds.", "properties": {}}, "known_limit": "Where our DFT code holds a lanthanide's 4f shell in the core, it uses pslibrary's PAW files with an added f projector. That projector was set by agreement with VASP, so a repeat in VASP isn't wholly independent.", "caveats": ["The barriers rest on the dipoles of the film's faces, which the potential and the assumed amount of hydrogen set, and the standard errors leave that out. The potential feels no long-range field, and nothing keeps a film unpolarised. So a stack's barriers are for the film's middle, between faces whose own can differ by 2 eV. An insulator that is grown on a sheet may meet it quite differently, and its screening of the sheet's gap isn't included.", "A stack has a gap if r²SCAN gives it over 0.3 eV at its one k-point. The others are averaged in, and the mean is unsound if they are the majority.", "The learned potential treated Pr as La. DFT has Pr with its 4f shell in the core, so the edges leave out any 4f levels.", "By our own rule, a cell is partly crystallised if its cations' strongest Bragg peak is over half a perfect crystal's. Glassy ones have 0.15 to 0.4 of it, and some lie between.", "The hybrid's gaps of these glasses can miss those of real films by about 2 eV either way. Silica's is 9.9 eV against a measured 8.9 (Afanas'ev and Stesmans, 2000).", "The quick quench leaves defects in some films, such as molecules of water, or silicon with under four anions."], "this_stack": {"electron_barrier_ev": 3.378, "hole_barrier_ev": -0.507, "r2scan_gap_at_one_k_point_ev": 0.665}, "mean_of_all_stacks": {"electron_barrier_ev": 3.476, "hole_barrier_ev": -0.607, "percent_with_a_gap": 75.0}, "partly_crystallised": false, "strongest_bragg_peak_of_the_cations": 0.377, "closest_pair_across_without_hydrogen": {"atoms": "S–O", "angstrom": 2.62}, "hydrogens_on_no_anion": 0, "oxygens_with_two_or_more_hydrogens": 0, "quench_ps": 15.0, "structure_from_learned_potential": {"lattice_angstrom": [[11.0, 0.0, 0.0], [-5.5, 9.526, 0.0], [0.0, 0.0, 25.041]], "sites_fractional": [["Mo", 0.1789, 0.6769, 0.0615], ["S", 0.8441, 0.3459, 0.9999], ["S", 0.8457, 0.3434, 0.1226], ["Mo", 0.3459, 0.0097, 0.0613], ["S", 0.0106, 0.6769, 0.9997], ["S", 0.0135, 0.6783, 0.1238], ["Mo", 0.179, 0.1768, 0.0628], ["S", 0.8413, 0.8419, 0.001], ["S", 0.8472, 0.8458, 0.1257], ["Mo", 0.3456, 0.5115, 0.0635], ["S", 0.0103, 0.1748, 0.001], ["S", 0.0094, 0.1791, 0.123], ["Mo", 0.5103, 0.8427, 0.0634], ["S", 0.1805, 0.5104, 0.9995], ["S", 0.1767, 0.5105, 0.1243], ["Mo", 0.5121, 0.343, 0.0642], ["S", 0.1778, 0.0105, 0.9995], ["S", 0.1796, 0.0071, 0.1229], ["Mo", 0.6783, 0.6796, 0.0648], ["S", 0.3493, 0.3462, 0.0024], ["S", 0.3453, 0.3444, 0.1257], ["Mo", 0.8425, 0.0083, 0.0629], ["S", 0.5125, 0.6772, 0.0017], ["S", 0.5105, 0.6778, 0.1264], ["Mo", 0.6767, 0.1759, 0.0619], ["S", 0.346, 0.8427, 0.9996], ["S", 0.3433, 0.8438, 0.1242], ["Mo", 0.8459, 0.5119, 0.0629], ["S", 0.5116, 0.1785, 0.9999], ["S", 0.5108, 0.1747, 0.1248], ["Mo", 0.0102, 0.843, 0.0617], ["S", 0.6781, 0.5146, 0.004], ["S", 0.6794, 0.5109, 0.1263], ["Mo", 0.0122, 0.3452, 0.0612], ["S", 0.6752, 0.0067, 0.001], ["S", 0.6776, 0.0113, 0.125], ["O", 0.8411, 0.0366, 0.409], ["O", 0.8814, 0.0586, 0.5975], ["Pr", 0.2853, 0.7253, 0.8216], ["O", 0.8262, 0.406, 0.5736], ["Pr", 0.8637, 0.0296, 0.5015], ["O", 0.0537, 0.3781, 0.2959], ["Pr", 0.6775, 0.816, 0.6223], ["O", 0.5055, 0.5816, 0.4455], ["O", 0.1204, 0.1346, 0.5122], ["O", 0.3489, 0.5694, 0.831], ["Pr", 0.1687, 0.9798, 0.2756], ["Pr", 0.6631, 0.6087, 0.2681], ["O", 0.1054, 0.6169, 0.8722], ["O", 0.3403, 0.8039, 0.5782], ["Pr", 0.1417, 0.895, 0.5172], ["O", 0.7512, 0.6817, 0.3524], ["O", 0.4831, 0.4284, 0.7682], ["Pr", 0.311, 0.3877, 0.4848], ["Pr", 0.2631, 0.5521, 0.3505], ["Sc", 0.8632, 0.5767, 0.6137], ["Pr", 0.9322, 0.1541, 0.2592], ["O", 0.2076, 0.9787, 0.6097], ["O", 0.1015, 0.3422, 0.6546], ["Pr", 0.0555, 0.3682, 0.8462], ["O", 0.7249, 0.4728, 0.678], ["Pr", 0.9703, 0.6969, 0.3864], ["O", 0.4462, 0.8119, 0.395], ["Pr", 0.3802, 0.1777, 0.7481], ["O", 0.8566, 0.3828, 0.8234], ["O", 0.9751, 0.6857, 0.5492], ["Pr", 0.0963, 0.8342, 0.6933], ["O", 0.3595, 0.9545, 0.7025], ["Pr", 0.4629, 0.4549, 0.8566], ["Pr", 0.575, 0.4253, 0.3892], ["Sc", 0.9735, 0.5057, 0.2846], ["Pr", 0.0994, 0.1088, 0.4012], ["Pr", 0.113, 0.0546, 0.8519], ["O", 0.0332, 0.0685, 0.3147], ["O", 0.9237, 0.0691, 0.8195], ["Pr", 0.6596, 0.8496, 0.3566], ["O", 0.3436, 0.2529, 0.4116], ["Pr", 0.1442, 0.1757, 0.6078], ["Pr", 0.9882, 0.5086, 0.5006], ["O", 0.1365, 0.9971, 0.7628], ["Sc", 0.617, 0.22, 0.3026], ["O", 0.3194, 0.3956, 0.5786], ["Pr", 0.4119, 0.7759, 0.4917], ["Pr", 0.7175, 0.6464, 0.498], ["Sc", 0.4052, 0.9797, 0.6204], ["Pr", 0.8899, 0.6234, 0.8613], ["Pr", 0.5184, 0.3905, 0.6129], ["O", 0.4089, 0.9983, 0.482], ["O", 0.7184, 0.873, 0.7549], ["O", 0.8593, 0.4556, 0.347], ["Pr", 0.6019, 0.2282, 0.5008], ["O", 0.328, 0.2616, 0.6747], ["O", 0.9112, 0.6507, 0.7686], ["Pr", 0.3835, 0.9874, 0.387], ["O", 0.7409, 0.8756, 0.2605], ["O", 0.8891, 0.8405, 0.6788], ["O", 0.1333, 0.525, 0.7644], ["O", 0.658, 0.4099, 0.8916], ["Pr", 0.2491, 0.5649, 0.6121], ["O", 0.5427, 0.176, 0.5931], ["O", 0.135, 0.7231, 0.4544], ["O", 0.0304, 0.6093, 0.6596], ["O", 0.7038, 0.6248, 0.5905], ["O", 0.154, 0.9366, 0.3661], ["Pr", 0.5866, 0.9912, 0.7361], ["Pr", 0.7051, 0.6442, 0.7397], ["O", 0.4846, 0.6225, 0.3115], ["O", 0.5419, 0.9372, 0.832], ["O", 0.8181, 0.226, 0.4884], ["O", 0.412, 0.0674, 0.2963], ["O", 0.2255, 0.5483, 0.5194], ["O", 0.7888, 0.3251, 0.2439], ["Pr", 0.8969, 0.4397, 0.7324], ["O", 0.1194, 0.354, 0.4117], ["O", 0.583, 0.3875, 0.2998], ["O", 0.9395, 0.6889, 0.2553], ["O", 0.9356, 0.8568, 0.4663], ["O", 0.831, 0.1644, 0.8945], ["Pr", 0.9518, 0.0655, 0.7315], ["O", 0.4635, 0.6267, 0.664], ["O", 0.6472, 0.8288, 0.5277], ["Pr", 0.86, 0.259, 0.3913], ["O", 0.1648, 0.2638, 0.7834], ["O", 0.2025, 0.2909, 0.8942], ["O", 0.6782, 0.6506, 0.8341], ["O", 0.5928, 0.1925, 0.7677], ["Pr", 0.7894, 0.2019, 0.6205], ["O", 0.3901, 0.1752, 0.8542], ["O", 0.7351, 0.1149, 0.3179], ["O", 0.5966, 0.9788, 0.6412], ["O", 0.8194, 0.1808, 0.7113], ["O", 0.9376, 0.8506, 0.8787], ["O", 0.1392, 0.6597, 0.3259], ["O", 0.801, 0.5124, 0.4509], ["O", 0.6013, 0.2139, 0.3891], ["O", 0.132, 0.1335, 0.2224], ["Pr", 0.7309, 0.8833, 0.853], ["Pr", 0.285, 0.4435, 0.7293], ["Pr", 0.6459, 0.1959, 0.855], ["O", 0.5356, 0.3895, 0.5162], ["H", 0.1716, 0.1615, 0.1873], ["H", 0.6695, 0.8739, 0.2376], ["H", 0.952, 0.6969, 0.217], ["H", 0.7646, 0.3327, 0.2076], ["H", 0.3883, 0.171, 0.8928], ["H", 0.6534, 0.4106, 0.9301], ["H", 0.1948, 0.2888, 0.9325], ["H", 0.8316, 0.1686, 0.9328]]}, "structure_after_r2scan": {"lattice_angstrom": [[11.0, 0.0, 0.0], [-5.5, 9.526, 0.0], [0.0, 0.0, 25.041]], "sites_fractional": [["Mo", 0.228, 0.7328, 0.0671], ["S", 0.8936, 0.3996, 0.0053], ["S", 0.898, 0.4025, 0.1304], ["Mo", 0.395, 0.0651, 0.0666], ["S", 0.0607, 0.7327, 0.0047], ["S", 0.0629, 0.7343, 0.1298], ["Mo", 0.2283, 0.2326, 0.0674], ["S", 0.8936, 0.9011, 0.0058], ["S", 0.8958, 0.8983, 0.1312], ["Mo", 0.3943, 0.566, 0.0677], ["S", 0.0571, 0.231, 0.0069], ["S", 0.0634, 0.2358, 0.1303], ["Mo", 0.5599, 0.8982, 0.0696], ["S", 0.2283, 0.5664, 0.0045], ["S", 0.2282, 0.567, 0.13], ["Mo", 0.5609, 0.3991, 0.0677], ["S", 0.2277, 0.0654, 0.0043], ["S", 0.2298, 0.0657, 0.1287], ["Mo", 0.7281, 0.7342, 0.0683], ["S", 0.3955, 0.4003, 0.0051], ["S", 0.3943, 0.3991, 0.1301], ["Mo", 0.8944, 0.0651, 0.07], ["S", 0.5617, 0.7343, 0.0059], ["S", 0.56, 0.7308, 0.1313], ["Mo", 0.7291, 0.2345, 0.0694], ["S", 0.3962, 0.8981, 0.005], ["S", 0.392, 0.899, 0.1305], ["Mo", 0.8954, 0.5671, 0.0679], ["S", 0.5635, 0.2325, 0.0056], ["S", 0.5589, 0.2317, 0.1302], ["Mo", 0.061, 0.8999, 0.0674], ["S", 0.7288, 0.5686, 0.006], ["S", 0.7271, 0.5658, 0.1305], ["Mo", 0.0617, 0.4014, 0.0675], ["S", 0.7267, 0.0651, 0.0091], ["S", 0.7275, 0.0667, 0.1326], ["O", 0.8264, 0.0211, 0.4048], ["O", 0.8667, 0.0389, 0.5964], ["Pr", 0.2806, 0.6993, 0.8229], ["O", 0.8235, 0.3881, 0.5724], ["Pr", 0.8455, 0.0129, 0.4997], ["O", 0.0304, 0.3635, 0.2916], ["Pr", 0.6614, 0.799, 0.6195], ["O", 0.5036, 0.5856, 0.4423], ["O", 0.1014, 0.1227, 0.5068], ["O", 0.3105, 0.5327, 0.8584], ["Pr", 0.1385, 0.9361, 0.2799], ["Pr", 0.6395, 0.5918, 0.272], ["O", 0.1093, 0.6841, 0.8711], ["O", 0.3187, 0.7827, 0.5778], ["Pr", 0.1235, 0.8718, 0.5132], ["O", 0.7281, 0.6535, 0.3554], ["O", 0.486, 0.4237, 0.7549], ["Pr", 0.2959, 0.3787, 0.4845], ["Pr", 0.234, 0.5415, 0.3501], ["Sc", 0.8559, 0.5551, 0.6125], ["Pr", 0.9048, 0.1241, 0.2662], ["O", 0.1894, 0.9585, 0.6045], ["O", 0.0788, 0.2895, 0.6623], ["Pr", 0.062, 0.3256, 0.8396], ["O", 0.7229, 0.4503, 0.6753], ["Pr", 0.9489, 0.6713, 0.3881], ["O", 0.413, 0.7804, 0.3948], ["Pr", 0.3719, 0.1649, 0.7442], ["O", 0.8635, 0.3726, 0.8252], ["O", 0.9529, 0.6628, 0.5451], ["Pr", 0.0875, 0.819, 0.6878], ["O", 0.3474, 0.948, 0.6978], ["Pr", 0.4424, 0.4272, 0.8448], ["Pr", 0.555, 0.4085, 0.3913], ["Sc", 0.9453, 0.4871, 0.2826], ["Pr", 0.0818, 0.0876, 0.402], ["Pr", 0.1088, 0.0266, 0.8417], ["O", 0.0391, 0.066, 0.3127], ["O", 0.9402, 0.0779, 0.8082], ["Pr", 0.6296, 0.7992, 0.3705], ["O", 0.3183, 0.2523, 0.4114], ["Pr", 0.1322, 0.1529, 0.602], ["Pr", 0.9735, 0.4839, 0.4974], ["O", 0.1237, 0.9882, 0.7521], ["Sc", 0.5883, 0.2014, 0.3023], ["O", 0.3015, 0.3765, 0.578], ["Pr", 0.3916, 0.7541, 0.4914], ["Pr", 0.7089, 0.6285, 0.5002], ["Sc", 0.3903, 0.9659, 0.6163], ["Pr", 0.8767, 0.6138, 0.8542], ["Pr", 0.5077, 0.3696, 0.6079], ["O", 0.3869, 0.9768, 0.4814], ["O", 0.7083, 0.8639, 0.7442], ["O", 0.8387, 0.4394, 0.3464], ["Pr", 0.5815, 0.2072, 0.4959], ["O", 0.3199, 0.2397, 0.6686], ["O", 0.9057, 0.6369, 0.7629], ["Pr", 0.3598, 0.9582, 0.3869], ["O", 0.7172, 0.8581, 0.2716], ["O", 0.8811, 0.8265, 0.6714], ["O", 0.1354, 0.4914, 0.7664], ["O", 0.6434, 0.3989, 0.89], ["Pr", 0.2266, 0.5551, 0.6112], ["O", 0.5305, 0.1631, 0.5887], ["O", 0.1239, 0.7022, 0.4519], ["O", 0.0321, 0.5869, 0.6566], ["O", 0.6885, 0.6033, 0.5923], ["O", 0.1318, 0.9156, 0.3708], ["Pr", 0.5718, 0.9806, 0.7312], ["Pr", 0.6991, 0.6267, 0.7325], ["O", 0.4597, 0.6052, 0.3129], ["O", 0.5262, 0.9142, 0.8256], ["O", 0.7952, 0.2028, 0.4876], ["O", 0.3824, 0.0412, 0.2951], ["O", 0.2097, 0.5319, 0.5194], ["O", 0.7557, 0.3229, 0.2399], ["Pr", 0.8921, 0.4195, 0.7322], ["O", 0.0911, 0.3622, 0.4137], ["O", 0.5557, 0.3687, 0.3004], ["O", 0.9109, 0.6758, 0.2532], ["O", 0.9168, 0.839, 0.4635], ["O", 0.8081, 0.1217, 0.8891], ["Pr", 0.9353, 0.047, 0.7173], ["O", 0.4368, 0.6146, 0.6614], ["O", 0.6331, 0.8111, 0.5259], ["Pr", 0.8359, 0.2423, 0.391], ["O", 0.2235, 0.2695, 0.7924], ["O", 0.1949, 0.2375, 0.8971], ["O", 0.6606, 0.6375, 0.8257], ["O", 0.5896, 0.1852, 0.7655], ["Pr", 0.7681, 0.1792, 0.6164], ["O", 0.3867, 0.1478, 0.8494], ["O", 0.7191, 0.1183, 0.3131], ["O", 0.5757, 0.9594, 0.6369], ["O", 0.8, 0.1673, 0.707], ["O", 0.9148, 0.8411, 0.8753], ["O", 0.1122, 0.6555, 0.3198], ["O", 0.7809, 0.4855, 0.4496], ["O", 0.5732, 0.1911, 0.3899], ["O", 0.0818, 0.0678, 0.2104], ["Pr", 0.7298, 0.8777, 0.8394], ["Pr", 0.2784, 0.4141, 0.7171], ["Pr", 0.6433, 0.188, 0.8506], ["O", 0.5188, 0.376, 0.511], ["H", 0.1649, 0.1598, 0.2136], ["H", 0.6343, 0.8577, 0.2585], ["H", 0.9168, 0.6846, 0.2148], ["H", 0.7172, 0.3527, 0.2117], ["H", 0.3715, 0.1586, 0.8867], ["H", 0.6392, 0.4012, 0.9283], ["H", 0.1765, 0.2332, 0.9347], ["H", 0.8048, 0.1147, 0.9275]]}, "definitions": "The barrier for holes is the channel's valence edge less the insulator's, and that for electrons is the insulator's conduction edge less the channel's. By our own rule, the glass's valence edge passes over one filled level for every 20 anions, which in oxides usually puts it 0.2 to 0.7 eV under the highest, and with nitrogen can put it further. Its conduction edge passes over up to as many empty levels that are spread over fewer than ten atoms.", "run_times": ["r²SCAN and HSE06 on the channel in our DFT code, 2 runs (3 to 12 atoms): 8 to 30 s each on 16 vCPUs (AMD EPYC, Intel Xeon).", "melt, quench and vibrations of the glass with PET-MAD, 6 runs (95 atoms): 1,530 to 3,794 s each on 4 vCPUs (AMD EPYC).", "r²SCAN relaxation of the glass in our DFT code, 6 runs (95 atoms): 206 to 412 s each on 16 vCPUs (AMD EPYC).", "levels of the glass in our DFT code, once with HSE06 and twice with dielectric-dependent PBE0, 6 runs (95 atoms): 290 to 715 s each on 16 vCPUs (AMD EPYC, Intel Xeon).", "melt and quench of the film with PET-MAD, 16 runs (112 atoms): 1,298 to 3,862 s each on 4 vCPUs (AMD EPYC, Intel Xeon).", "relaxation of the sheet on the film with PET-MAD and D3, 16 runs (148 atoms): 189 to 588 s each on 4 vCPUs (AMD EPYC, Intel Xeon).", "r²SCAN+rVV10 relaxation of the stack in our DFT code, 16 runs (148 atoms): 79 to 340 s each on 16 vCPUs (AMD EPYC, Intel Xeon)."]}